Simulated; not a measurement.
{"material": "bilayer PbBi₂S₄", "family": "van der Waals bilayers", "design": {"layer": "PbBi2S4"}, "joint": "bilayer PbBi₂S₄", "method": "Two layers in vacuum, at 0 K, with their atoms and lattice relaxed in r²SCAN+rVV10 (PAW, 500 eV, and 700 eV for the lattice). They are also pressed up to 1.2 Å closer and relaxed again, and the lower minimum is kept. Stiffnesses are those between the layers' centres of mass, with each plane of atoms free to move as a whole, and that for shear is the mean of two directions. The parted layers keep the joint's lattice. Where a crystal has two unlike gaps that alternate, only one is calculated. Band gaps are found on a k-mesh, where any spin–orbit shift is r²SCAN's, and any shift to HSE06 is interpolated from a mesh that may be coarser. Energies and forces have no spin–orbit coupling or dipole correction. No other stacking, magnetic order or charge-density wave is sought.", "check_against_measurements": {"summary": "Against the shear modes of few-layer graphene, hBN and 18 stacks of chalcogenides, measured by Raman scattering or pump and probe, the mean shear stiffness was 38% off in a change between two of them, and it met the check's bar only without Bi₂Te₃ (Zhao et al., 2014), which had been set aside beforehand. It was too low in every case, and by 26 to 62% in the tellurides, among them MnBi₂Te₄ (Bartram et al., 2022), the only magnet or ternary, and one crystal's softer direction was threefold off (Froehlicher et al., 2017). Against breathing modes the normal stiffness was too low in 17 of 20 crystals, and most of its error is from Bi₂Te₃ and MnBi₂Te₄, whose measurements others contradict. The gap was 0.15 Å wider on average than 26 bulk crystals' (Crystallography Open Database), or 0.08 Å without the four whose outermost atoms are pnictogens. The work of separation missed its bar, and at 0.19 J/m² off in a change did no better than predicting none.", "properties": {"shear stiffness": {"bar": "met", "least_change_taken_as_resolved": "40%"}, "normal stiffness": {"bar": "missed, with an error in a change of 76% on all 20 crystals, against a bar of 28%, and 104% for predicting no change", "least_change_taken_as_resolved": "80%"}, "gap between the layers": {"bar": "missed, with an error in a change of 0.33 Å, against a bar of 0.15, and 0.64 for predicting no change", "least_change_taken_as_resolved": "0.35 Å"}}, "failed": {"work of separation": "an error in a change of 0.19 J/m², against a bar of 0.10 and 0.19 for predicting no change"}}, "start": "The layers began as they lie in a library's structure of the crystal, which a learned potential had relaxed. The library doesn't list that structure as measured. Their gap began at 3.15 Å. Once relaxed, they were pressed 1.2 Å closer and relaxed again, which led to the same energy, within 0.002 J/m².", "spins": "The calculation has no spin polarisation.", "k_mesh": [15, 15], "values": {"normal_stiffness_GPa_per_nm": 36.1, "breathing_mode_per_cm": 15.1, "breathing_mode_share_of_rigid_motion": 0.99, "shear_stiffness_GPa_per_nm": 16.4, "shear_modes_per_cm": [10.2, 10.2], "gap_between_outermost_nuclei_angstrom": 2.761, "nearest_atoms": "S–S", "nearest_distance_angstrom": 3.62, "work_of_separation_J_per_m2": 0.279, "rigid_pull_angstrom_and_J_per_m2": [[-0.3665, 0.0394], [-0.1865, 0.0088], [-0.0065, 0.0], [0.1735, 0.0056], [0.3535, 0.0201], [0.5335, 0.0393], [0.7135, 0.0606], [0.8935, 0.082], [1.0735, 0.1025]], "one_layer_as_it_lies_in_the_joint": {"method": "HSE06 plus r²SCAN's spin–orbit shift", "band_gap_eV": 1.1}, "bilayer": {"method": "HSE06 plus r²SCAN's spin–orbit shift", "band_gap_eV": 0.9}}, "structure_before_relaxing": {"lattice_angstrom": [[4.099, 0.0, 0.0], [-2.0495, 3.5498, 0.0], [0.0, 0.0, 37.8]], "symbols": ["Bi", "S", "S", "Pb", "S", "Bi", "S", "Bi", "S", "S", "Pb", "S", "Bi", "S"], "positions_angstrom": [[0.0, 0.0, 8.633], [0.0, 2.367, 7.221], [2.049, 1.183, 10.484], [0.0, 2.367, 12.273], [0.0, 0.0, 14.061], [2.049, 1.183, 15.913], [0.0, 2.367, 17.324], [2.049, 1.183, 21.887], [0.0, 0.0, 20.476], [0.0, 2.367, 23.739], [0.0, 0.0, 25.527], [2.049, 1.183, 27.316], [0.0, 2.367, 29.167], [0.0, 0.0, 30.579]], "layer": [0, 0, 0, 0, 0, 0, 0, 1, 1, 1, 1, 1, 1, 1]}, "structure": {"lattice_angstrom": [[4.0579, 0.0, 0.0], [-2.0289, 3.5142, 0.0], [0.0, 0.0, 37.8]], "symbols": ["Bi", "S", "S", "Pb", "S", "Bi", "S", "Bi", "S", "S", "Pb", "S", "Bi", "S"], "positions_angstrom": [[0.0, 0.0, 8.848], [0.0, 2.343, 7.453], [2.029, 1.171, 10.704], [0.0, 2.343, 12.489], [0.0, 0.0, 14.273], [2.029, 1.171, 16.126], [0.0, 2.343, 17.523], [2.029, 1.171, 21.68], [0.0, 0.0, 20.284], [0.0, 2.343, 23.533], [0.0, 0.0, 25.317], [2.029, 1.171, 27.103], [0.0, 2.343, 28.958], [0.0, 0.0, 30.353]], "layer": [0, 0, 0, 0, 0, 0, 0, 1, 1, 1, 1, 1, 1, 1]}, "run_times": ["r²SCAN+rVV10 relaxation of the lattice in the DFT code, 2 runs (14 atoms): 72 to 127 s each on 16 vCPUs (AMD EPYC).", "r²SCAN+rVV10 relaxation, 3 runs (7 to 14 atoms): 15 to 32 s each on 16 vCPUs (AMD EPYC, Intel Xeon).", "r²SCAN+rVV10 single points, 9 runs (14 atoms): 71 to 604 s each on 16 vCPUs (AMD EPYC).", "r²SCAN+rVV10 band edges, 4 runs (7 to 14 atoms): 5 to 11 s each on 16 vCPUs (AMD EPYC).", "r²SCAN spin–orbit band edges (7 atoms): 30 s on 16 vCPUs (AMD EPYC).", "HSE06 band edges, 2 runs (7 to 14 atoms): 38 to 86 s each on 16 vCPUs (AMD EPYC).", "r²SCAN spin–orbit band edges (14 atoms): 37 s on 60 vCPUs (AMD EPYC)."]}